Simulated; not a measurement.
{"formula": "LaAu", "space_group": "Pnma", "property": "relaxed structure and ground state", "method": {"name": "PBE", "program": "dft", "in_general": "The crystal is relaxed with density functional theory in a plane-wave PAW code, using PBE, a GGA functional, with spin. DFT starts from a learned potential's guess (PET-MAD or PET-OMat) where that lies near the starting structure, and from the starting structure too where the guess goes far. A few collinear magnetic orders are tried wherever a moment survives, and the relaxation keeps the starting symmetry unless such an order lowers it. All this is at 0 K, for perfectly ordered crystals, without zero-point energy, spin–orbit coupling, a Hubbard U or long-range dispersion forces."}, "structure": {"cell": {"a": 7.642, "b": 4.899, "c": 5.973}, "sites": [["La", "4c", 0.1863, 0.25, 0.1454], ["Au", "4c", 0.0406, 0.25, 0.6507]], "relaxed_in": "PBE", "starting_structure": "a calculated one from the Materials Project", "before_relaxation": {"space_group": "Pnma", "cell": {"a": 7.651, "b": 4.894, "c": 5.885}, "sites": [["La", "4c", 0.1878, 0.25, 0.147], ["Au", "4c", 0.0399, 0.25, 0.6513]]}}, "values": {"volume_Å3_per_atom": 27.95, "density_g_per_cm3": 9.98, "formation_energy_eV_per_atom": -0.83, "band_gap_eV": 0.0, "magnetic_order": "none"}, "notes_on_the_results": {"notes": ["Relaxed LaAu: space group Pnma, 8 atoms in the primitive cell, 27.95 Å³ per atom, 9.98 g/cm³", "Neighbours: La has 7 Au at 3.16 to 3.24 Å and 8 La (4 at 3.98, 2 at 4.02 and 2 at 4.14 Å). Au has 2 Au at 3.10 Å and 7 La at 3.16 to 3.24 Å.", "Formation energy: −0.830 eV per atom, from double hcp La (space group P6_3/mmc) and fcc Au (space group Fm-3m).", "Magnetism: no moments. No lower state came from starting with parallel or opposed spins.", "Band gap (PBE): none, so it is a metal. The density of states at the Fermi level, averaged over about 0.1 eV, is 0.81 per eV per atom."]}, "run_times": {"this_calculation": ["PBE single point, 10 runs (8 atoms): from 9 s (210 k-points, light settings) to 41 s (400 k-points) on 4 vCPUs, summing to 3.2 min.", "PBE single point, 2 runs (16 atoms, 105 k-points, spin-polarised, light settings): 11 to 19 s each on 16 vCPUs.", "PBE relaxation (8 atoms, 180 k-points, 6 steps): 47 s on 4 vCPUs (Intel Xeon).", "PBE single point with band energies (8 atoms, 200 k-points, bands at 198 k-points): 8 s on 16 vCPUs (AMD EPYC).", "Together these used 26 vCPU-minutes."]}}